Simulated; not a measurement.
{"material": "Pt(001) on GaN(11−20) (wurtzite structure)", "family": "metal films on ceramics with which they would react", "design": {"metal": "Pt(001)", "substrate": "GaN(11-20)"}, "interface": "Pt(001) on GaN(11−20) (wurtzite structure)", "metal_structure": "fcc", "model": "A clean film on a clean face, at 0 K. It is strained to a common cell with at least six of its atoms to a layer, and never to a smaller one or a multiple of that, even where the two lattices match, so it usually meets the face at many different sites. The work of adhesion is the work to part them, or twice the metal's surface energy if that is less. The contact angle follows from it by the Young–Dupré equation.", "method": "r²SCAN+rVV10 with PAW at 450 eV, in the DFT code. The learned potential PET-MAD searched for the face's reconstruction and the film's placing, and DFT relaxed the lowest that it found, with the ceramic's lower half held and the film's outer layers rigid. There is no dipole correction. Each material's crystal and surface energy, and an insulator's band edges, were calculated once beforehand, and aren't among this design's timed runs.", "check_against_measurements": {"summary": "This method failed its check. On 45 pairs that would react, changes in the work of adhesion were 1.3 J/m² from those of liquid drops, mostly read at second hand, where 0.45 was allowed and predicting none gives 0.94. Under half of the large changes had the right sign. The drops' works were divided by 0.78, for temperature. A real drop lies on the products of its reaction, while this film lies on the unreacted crystal. The angle was not scored, and the height and any barrier are unchecked.", "properties": {}}, "known_limit": "The work to part is the strained film's, while the metal's surface energy is the unstrained one. The contact angle, the cap on the work of adhesion and any interface energy therefore mix the two, and may be biased where the strain changes the film's area by over 5%, as it does in this cell. The size of that bias wasn't calculated.", "work_of_adhesion_J_per_m2": 2.63, "work_to_part_J_per_m2": 2.63, "work_to_part_before_sides_relax_J_per_m2": 3.44, "work_to_part_by_PET_MAD_J_per_m2": 2.02, "given_back_as_sides_relax_J_per_m2": {"film": 0.35, "ceramic": 0.46}, "contact_angle_degrees": 87, "metal_surface_energy_J_per_m2": 2.5, "ceramic_surface_energy_mean_of_both_faces_J_per_m2": 2.18, "first_layer_above_highest_ceramic_atom_angstrom": 2.0, "first_layer_to_nearest_ceramic_atom": {"Pt–Ga": {"least_angstrom": 2.39, "mean_angstrom": 2.61, "film_atoms": 14, "film_atoms_near_the_least": 10, "near_means_within_angstrom": 0.35}, "Pt–N": {"least_angstrom": 2.08, "mean_angstrom": 2.57, "film_atoms": 14, "film_atoms_near_the_least": 8, "near_means_within_angstrom": 0.35}}, "in_the_top_angstrom_of_a_cell_of_the_bare_face": "2 N and 2 Ga", "area_angstrom2": 113.8, "film_principal_strains": [0.0648, -0.0091], "angle_as_laid_between_film_shortest_in_plane_bond_and_face_shortest_repeat_degrees": 0.0, "k_mesh": [5, 2, 1], "electron_barrier_with_HSE06_edges_eV": 1.6, "ceramic_HSE06_gap_on_its_mesh_eV": 3.25, "barrier_range_over_the_middle_atoms_eV": 0.24, "barrier_definition": "The bulk's HSE06 conduction edge, lined up on the electrostatic potential at the slab's middle atoms, less the slab's r²SCAN+rVV10 Fermi level. The range is the span of those atoms' line-ups. That span is between single sites of a thin, relaxed slab, and isn't the mean's error. In 173 test designs the innermost atoms alone moved the mean by at most about 0.25 eV.", "bulk_HSE06_and_r2SCAN_edges_seconds_on_16_CPUs": 12, "structure_relaxed_by_PET_MAD": {"cell_angstrom": [[-5.501, 0.0, 0.0], [0.0, -20.691, 0.0], [0.0, 0.0, 26.825]], "elements": ["Ga", "Ga", "Ga", "Ga", "Ga", "Ga", "Ga", "Ga", "N", "N", "N", "N", "N", "N", "N", "N", "Ga", "Ga", "Ga", "Ga", "N", "N", "N", "N", "Ga", "Ga", "Ga", "Ga", "N", "N", "N", "N", "Ga", "Ga", "Ga", "Ga", "Ga", "Ga", "Ga", "Ga", "N", "N", "N", "N", "N", "N", "N", "N", "Ga", "Ga", "Ga", "Ga", "Ga", "Ga", "Ga", "Ga", "N", "N", "N", "N", "N", "N", "N", "N", "Ga", "Ga", "Ga", "Ga", "Ga", "Ga", "Ga", "Ga", "N", "N", "N", "N", "N", "N", "N", "N", "Ga", "Ga", "Ga", "Ga", "N", "N", "N", "N", "Ga", "Ga", "Ga", "Ga", "N", "N", "N", "N", "Pt", "Pt", "Pt", "Pt", "Pt", "Pt", "Pt", "Pt", "Pt", "Pt", "Pt", "Pt", "Pt", "Pt", "Pt", "Pt", "Pt", "Pt", "Pt", "Pt", "Pt", "Pt", "Pt", "Pt", "Pt", "Pt", "Pt", "Pt", "Pt", "Pt", "Pt", "Pt", "Pt", "Pt", "Pt", "Pt", "Pt", "Pt", "Pt", "Pt", "Pt", "Pt", "Pt", "Pt", "Pt", "Pt", "Pt", "Pt", "Pt", "Pt", "Pt", "Pt", "Pt", "Pt", "Pt", "Pt"], "positions_angstrom": [[-3.49, -10.469, 5.707], [-3.49, -5.296, 5.707], [-3.49, -0.123, 5.707], [-3.49, -15.641, 5.707], [-2.012, -13.055, 5.707], [-2.012, -7.882, 5.707], [-2.012, -2.71, 5.707], [-2.012, -18.228, 5.707], [-3.68, -12.279, 5.5], [-3.68, -7.106, 5.5], [-3.68, -1.934, 5.5], [-3.68, -17.452, 5.5], [-1.822, -14.866, 5.5], [-1.822, -9.693, 5.5], [-1.822, -4.52, 5.5], [-1.822, -20.038, 5.5], [-4.595, -12.931, 7.051], [-4.595, -7.758, 7.051], [-4.595, -2.586, 7.051], [-4.595, -18.104, 7.051], [-4.59, -14.876, 7.08], [-4.59, -9.704, 7.08], [-4.59, -4.531, 7.08], [-4.59, -20.049, 7.08], [-0.906, -10.345, 7.051], [-0.906, -5.172, 7.051], [-0.906, -20.69, 7.051], [-0.906, -15.517, 7.051], [-0.912, -12.29, 7.08], [-0.912, -7.117, 7.08], [-0.912, -1.944, 7.08], [-0.912, -17.463, 7.08], [-3.668, -10.354, 8.689], [-3.668, -5.181, 8.689], [-3.668, -0.008, 8.689], [-3.668, -15.527, 8.689], [-1.834, -12.94, 8.689], [-1.834, -7.767, 8.689], [-1.834, -2.595, 8.689], [-1.834, -18.113, 8.689], [-3.668, -12.303, 8.689], [-3.668, -7.13, 8.689], [-3.668, -1.957, 8.689], [-3.668, -17.476, 8.689], [-1.834, -14.889, 8.689], [-1.834, -9.716, 8.689], [-1.834, -4.544, 8.689], [-1.834, -20.062, 8.689], [-0.918, -10.34, 10.288], [-0.909, -5.193, 10.262], [-0.905, -0.008, 10.261], [-0.912, -15.523, 10.272], [-4.588, -12.925, 10.281], [-4.592, -7.77, 10.278], [-4.59, -2.604, 10.26], [-4.588, -18.115, 10.268], [-0.926, -12.297, 10.286], [-0.926, -7.132, 10.284], [-0.912, -1.949, 10.266], [-0.924, -17.484, 10.29], [-4.576, -14.888, 10.287], [-4.581, -9.717, 10.285], [-4.584, -4.542, 10.278], [-4.572, -20.068, 10.288], [-3.651, -10.302, 11.908], [-3.644, -5.193, 11.863], [-3.646, -20.739, 11.875], [-3.644, -15.536, 11.883], [-1.856, -12.915, 11.892], [-1.868, -7.725, 11.902], [-1.843, -2.604, 11.84], [-1.852, -18.151, 11.882], [-3.667, -12.254, 11.869], [-3.683, -7.109, 11.852], [-3.664, -1.983, 11.858], [-3.665, -17.488, 11.864], [-1.835, -14.868, 11.862], [-1.834, -9.664, 11.876], [-1.842, -4.517, 11.817], [-1.825, -20.1, 11.873], [-4.606, -12.886, 13.426], [-4.62, -7.578, 13.484], [-4.542, -2.652, 13.42], [-4.605, -18.178, 13.395], [-4.596, -14.818, 13.391], [-4.606, -9.529, 13.399], [-4.523, -4.634, 13.49], [-4.586, -20.122, 13.428], [-0.897, -10.23, 13.464], [-0.915, -4.986, 13.418], [-0.895, -0.117, 13.404], [-0.893, -15.535, 13.401], [-0.896, -12.165, 13.383], [-0.946, -6.966, 13.41], [-0.893, -2.072, 13.43], [-0.906, -17.47, 13.405], [-4.062, -35.723, 15.395], [-4.121, -32.733, 15.645], [-4.036, -30.01, 15.398], [-4.152, -26.578, 15.288], [-4.027, -23.606, 15.742], [-4.061, -20.701, 15.392], [-4.096, -38.478, 15.693], [-6.873, -35.596, 15.667], [-6.936, -32.864, 15.399], [-6.852, -29.813, 15.629], [-7.005, -27.052, 15.363], [-6.846, -23.689, 15.318], [-6.864, -20.666, 15.745], [-6.905, -38.555, 15.4], [-5.498, -37.016, 17.494], [-5.486, -34.1, 17.491], [-5.485, -31.152, 17.491], [-5.516, -28.131, 17.409], [-5.446, -25.22, 17.421], [-5.497, -22.226, 17.486], [-5.467, -19.245, 17.508], [-2.752, -36.981, 17.491], [-2.734, -34.079, 17.488], [-2.73, -31.15, 17.482], [-2.846, -28.167, 17.377], [-2.613, -25.277, 17.323], [-2.745, -22.168, 17.492], [-2.713, -19.202, 17.498], [-4.109, -35.526, 19.362], [-4.109, -32.57, 19.362], [-4.109, -29.614, 19.362], [-4.109, -26.658, 19.362], [-4.109, -23.702, 19.362], [-4.109, -20.746, 19.362], [-4.109, -38.481, 19.362], [-6.859, -35.526, 19.362], [-6.859, -32.57, 19.362], [-6.859, -29.614, 19.362], [-6.859, -26.658, 19.362], [-6.859, -23.702, 19.362], [-6.859, -20.746, 19.362], [-6.859, -38.481, 19.362], [-5.484, -37.004, 21.325], [-5.484, -34.048, 21.325], [-5.484, -31.092, 21.325], [-5.484, -28.136, 21.325], [-5.484, -25.18, 21.325], [-5.484, -22.224, 21.325], [-5.484, -19.268, 21.325], [-2.733, -37.004, 21.325], [-2.733, -34.048, 21.325], [-2.733, -31.092, 21.325], [-2.733, -28.136, 21.325], [-2.733, -25.18, 21.325], [-2.733, -22.224, 21.325], [-2.733, -19.268, 21.325]]}, "structure_relaxed_by_DFT": {"cell_angstrom": [[-5.501, 0.0, 0.0], [0.0, -20.691, 0.0], [0.0, 0.0, 26.825]], "elements": ["Ga", "Ga", "Ga", "Ga", "Ga", "Ga", "Ga", "Ga", "N", "N", "N", "N", "N", "N", "N", "N", "Ga", "Ga", "Ga", "Ga", "N", "N", "N", "N", "Ga", "Ga", "Ga", "Ga", "N", "N", "N", "N", "Ga", "Ga", "Ga", "Ga", "Ga", "Ga", "Ga", "Ga", "N", "N", "N", "N", "N", "N", "N", "N", "Ga", "Ga", "Ga", "Ga", "Ga", "Ga", "Ga", "Ga", "N", "N", "N", "N", "N", "N", "N", "N", "Ga", "Ga", "Ga", "Ga", "Ga", "Ga", "Ga", "Ga", "N", "N", "N", "N", "N", "N", "N", "N", "Ga", "Ga", "Ga", "Ga", "N", "N", "N", "N", "Ga", "Ga", "Ga", "Ga", "N", "N", "N", "N", "Pt", "Pt", "Pt", "Pt", "Pt", "Pt", "Pt", "Pt", "Pt", "Pt", "Pt", "Pt", "Pt", "Pt", "Pt", "Pt", "Pt", "Pt", "Pt", "Pt", "Pt", "Pt", "Pt", "Pt", "Pt", "Pt", "Pt", "Pt", "Pt", "Pt", "Pt", "Pt", "Pt", "Pt", "Pt", "Pt", "Pt", "Pt", "Pt", "Pt", "Pt", "Pt", "Pt", "Pt", "Pt", "Pt", "Pt", "Pt", "Pt", "Pt", "Pt", "Pt", "Pt", "Pt", "Pt", "Pt"], "positions_angstrom": [[-3.49, -10.469, 5.707], [-3.49, -5.296, 5.707], [-3.49, -0.123, 5.707], [-3.49, -15.641, 5.707], [-2.012, -13.055, 5.707], [-2.012, -7.882, 5.707], [-2.012, -2.71, 5.707], [-2.012, -18.228, 5.707], [-3.68, -12.279, 5.5], [-3.68, -7.106, 5.5], [-3.68, -1.934, 5.5], [-3.68, -17.452, 5.5], [-1.822, -14.866, 5.5], [-1.822, -9.693, 5.5], [-1.822, -4.52, 5.5], [-1.822, -20.038, 5.5], [-4.595, -12.931, 7.051], [-4.595, -7.758, 7.051], [-4.595, -2.586, 7.051], [-4.595, -18.104, 7.051], [-4.59, -14.876, 7.08], [-4.59, -9.704, 7.08], [-4.59, -4.531, 7.08], [-4.59, -20.049, 7.08], [-0.906, -10.345, 7.051], [-0.906, -5.172, 7.051], [-0.906, -20.69, 7.051], [-0.906, -15.517, 7.051], [-0.912, -12.29, 7.08], [-0.912, -7.117, 7.08], [-0.912, -1.944, 7.08], [-0.912, -17.463, 7.08], [-3.668, -10.354, 8.689], [-3.668, -5.181, 8.689], [-3.668, -0.008, 8.689], [-3.668, -15.527, 8.689], [-1.834, -12.94, 8.689], [-1.834, -7.767, 8.689], [-1.834, -2.595, 8.689], [-1.834, -18.113, 8.689], [-3.668, -12.303, 8.689], [-3.668, -7.13, 8.689], [-3.668, -1.957, 8.689], [-3.668, -17.476, 8.689], [-1.834, -14.889, 8.689], [-1.834, -9.716, 8.689], [-1.834, -4.544, 8.689], [-1.834, -20.062, 8.689], [-0.919, -10.341, 10.283], [-0.909, -5.195, 10.26], [-0.904, -0.011, 10.251], [-0.912, -15.525, 10.268], [-4.588, -12.928, 10.277], [-4.591, -7.769, 10.272], [-4.589, -2.608, 10.251], [-4.59, -18.117, 10.26], [-0.924, -12.297, 10.282], [-0.922, -7.131, 10.278], [-0.905, -1.948, 10.255], [-0.922, -17.484, 10.281], [-4.578, -14.889, 10.281], [-4.583, -9.715, 10.278], [-4.587, -4.542, 10.272], [-4.577, -20.066, 10.275], [-3.649, -10.307, 11.894], [-3.644, -5.185, 11.858], [-3.643, -20.745, 11.85], [-3.639, -15.549, 11.87], [-1.861, -12.926, 11.882], [-1.864, -7.72, 11.895], [-1.84, -2.608, 11.819], [-1.857, -18.163, 11.865], [-3.665, -12.254, 11.86], [-3.675, -7.098, 11.84], [-3.655, -1.982, 11.84], [-3.663, -17.495, 11.853], [-1.837, -14.874, 11.854], [-1.839, -9.657, 11.865], [-1.842, -4.515, 11.813], [-1.828, -20.105, 11.856], [-4.611, -12.906, 13.408], [-4.621, -7.578, 13.457], [-4.536, -2.642, 13.402], [-4.612, -18.207, 13.372], [-4.604, -14.826, 13.35], [-4.618, -9.52, 13.356], [-4.52, -4.615, 13.473], [-4.596, -20.133, 13.379], [-0.9, -10.244, 13.443], [-0.913, -4.956, 13.429], [-0.894, -0.134, 13.379], [-0.888, -15.563, 13.383], [-0.892, -12.169, 13.349], [-0.929, -6.93, 13.37], [-0.884, -2.075, 13.392], [-0.899, -17.485, 13.364], [-4.093, -35.704, 15.365], [-4.108, -32.704, 15.622], [-4.069, -30.004, 15.355], [-4.141, -26.596, 15.293], [-4.03, -23.63, 15.72], [-4.103, -20.727, 15.353], [-4.086, -38.456, 15.669], [-6.898, -35.568, 15.639], [-6.915, -32.845, 15.369], [-6.88, -29.809, 15.606], [-7.011, -27.094, 15.325], [-6.856, -23.719, 15.277], [-6.905, -20.654, 15.71], [-6.89, -38.552, 15.369], [-5.508, -37.013, 17.445], [-5.493, -34.094, 17.444], [-5.495, -31.151, 17.447], [-5.518, -28.144, 17.375], [-5.467, -25.22, 17.38], [-5.515, -22.22, 17.432], [-5.477, -19.249, 17.454], [-2.753, -36.979, 17.445], [-2.744, -34.074, 17.444], [-2.743, -31.145, 17.441], [-2.855, -28.157, 17.341], [-2.62, -25.271, 17.293], [-2.755, -22.169, 17.441], [-2.737, -19.208, 17.455], [-4.122, -35.519, 19.277], [-4.122, -32.563, 19.277], [-4.122, -29.607, 19.277], [-4.122, -26.652, 19.277], [-4.122, -23.696, 19.277], [-4.122, -20.74, 19.277], [-4.122, -38.475, 19.277], [-6.872, -35.519, 19.277], [-6.872, -32.563, 19.277], [-6.872, -29.607, 19.277], [-6.872, -26.652, 19.277], [-6.872, -23.696, 19.277], [-6.872, -20.74, 19.277], [-6.872, -38.475, 19.277], [-5.497, -36.997, 21.24], [-5.497, -34.041, 21.24], [-5.497, -31.085, 21.24], [-5.497, -28.13, 21.24], [-5.497, -25.174, 21.24], [-5.497, -22.218, 21.24], [-5.497, -19.262, 21.24], [-2.746, -36.997, 21.24], [-2.746, -34.041, 21.24], [-2.746, -31.085, 21.24], [-2.746, -28.13, 21.24], [-2.746, -25.174, 21.24], [-2.746, -22.218, 21.24], [-2.746, -19.262, 21.24]]}, "notes_on_the_results": {"warnings": ["By PET-MAD's energies of known phases, these two would react, by 0.13 eV an atom. This is their contact before any new phase has grown."]}, "run_times": ["search of a film's placings with PET-MAD (152 atoms): 114 s on 16 vCPUs (AMD EPYC).", "r²SCAN+rVV10 relaxation of a slab, 5 runs (56 to 152 atoms): 119 to 1,232 s each on 16 vCPUs (AMD EPYC, Intel Xeon).", "r²SCAN+rVV10 levels of a slab (152 atoms): 325 s on 16 vCPUs (Intel Xeon)."]}